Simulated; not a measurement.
{"formula": "In3GaAs4", "space_group": "P-43m", "property": "point defect", "of": {"defect": "interstitial As"}, "method": {"name": "HSE06 supercell at one k-point, with the atoms held where r²SCAN+rVV10 left them after a search in PBEsol, and corrected for its size", "program": "VASP 6.6.1, with our DFT code for the band gap and the permittivities, and pydefect 0.10.1 for the correction", "known_error": "This sort of defect wasn't checked systematically, but donors' levels deeper than 0.1 eV were 0.3 eV from measured ones on average, and anion vacancies' 0.5 eV."}, "notes": ["Charges from +3 to −3 were calculated, in a supercell of 48 atoms whose images lie 10.3 Å apart. There, at one mean-value k-point, away from Γ, VASP relaxed 25 defect structures with PBEsol, and then, with r²SCAN+rVV10, the best at each charge that the defect held. A relaxation stops, often at its first step in the second functional, once it is predicted to gain under 4 meV more in the first or 8 meV in the second, and that gain is counted. One that runs out of steps may have up to 50 meV left. The size correction (after Kumagai and Oba) uses a static permittivity of 14.5, from our DFT code's perturbation theory with r²SCAN. That functional gives this crystal a direct gap of only 0.28 eV, so the permittivity is a rough one, from a coarse k-mesh that avoids the points of high symmetry.", "A shallow level's depth isn't the hybrid's own, since the model takes its mass and permittivity from the study in r²SCAN."], "caution": "Some of these results are doubtful; see the notes after them.", "values": {"host_band_gap_eV": 0.58, "stable_charges": [1, 0], "transition_levels": [{"charges": "+1/0", "above_valence_band_eV": 0.58, "below_conduction_band_eV": 0.0, "kind": "shallow donor"}]}, "structure": {"cell": {"a": 5.973}, "sites": [["In", "3c", 0, 0.5, 0.5], ["Ga", "1a", 0, 0, 0], ["As", "4e", 0.2395, 0.2395, 0.2395]], "relaxed_in": "r²SCAN+rVV10", "starting_structure": "an ordered model of a disordered alloy, made by putting other elements into a structure from the Materials Project or the Crystallography Open Database and relaxing it with the learned potential PET-OMat"}, "ground_state": {"method": "r²SCAN+rVV10", "program": "our DFT code", "energy_above_hull_meV_per_atom": 15, "magnetic_order": "none"}, "notes_on_the_results": {"notes": ["VASP then ran HSE06 on four of the defect's structures and on the perfect cell, with the atoms held. Those are the states that were stable in r²SCAN or might become so, and the hybrid hasn't tested any other charge. The valence-band top is the perfect cell's highest level, moved by r²SCAN's step from its k-point to the true top, and the gap of 0.6 eV is HSE06's by our DFT code.", "As the Fermi level rises through the gap, the defect's charge goes from +1 to 0. (+1/0) is shallow: no deeper state of its electron was found, and a hydrogen-like model with a calculated band mass of 0.052 free-electron masses binds it by under 0.01 eV. No negative state was found to be stable in the gap (though the crossing (+1/−1) lies only 0.35 eV inside the conduction band).", "Counting from the valence-band top, the study from r²SCAN+rVV10's energies, in the same gap, has (+1/0) shallow, under 0.01 eV from the conduction-band bottom by a hydrogen-like model.", "At a charge of +1, it has 1 Ga at 2.35 Å and 2 As at 2.46 Å, and one Ga atom has moved 1.0 Å away from it.", "Only its likeliest places were calculated, so a lower one may have been missed. With so narrow a gap in r²SCAN the bands are far from parabolic, so the band mass is rough, and so is a shallow level's depth. Only the nearest neighbours are listed, so longer bonds may be left out.", "The remaining notes are on the crystal's structure and ground state.", "In r²SCAN+rVV10, a gap as narrow as this crystal's is often half the real one, or less."]}, "run_times": {"this_property": ["Our DFT code, r²SCAN single point, 2 runs (8 atoms): 9 s (54 k-points) and 15 s (256 k-points) on 4 vCPUs (Intel Xeon).", "Our DFT code, r²SCAN single point with band energies, 4 runs (8 atoms): from 9 s (5×5×5 k-mesh, bands at 4 k-points) to 16 s (108 k-points, bands at 51 k-points) on 4 vCPUs, summing to 47 s.", "Our DFT code, HSE06 single point with band energies, 2 runs (8 atoms, 5×5×5 k-mesh): 37 s (bands at 1 k-point) and 44 s (bands at 3 k-points) on 16 vCPUs (AMD EPYC).", "Our DFT code, r²SCAN DFPT permittivity and Born charges with their ground state (8 atoms, 54 k-points): 3.3 min on 4 vCPUs (Intel Xeon).", "Our DFT code, r²SCAN DFPT Γ-point phonons with their ground state (8 atoms, 54 k-points): 17 min on 4 vCPUs (Intel Xeon).", "pydefect, finite-size charge corrections, 33 runs: 2 to 3 s each on 4 vCPUs (Intel Xeon), summing to 72 s.", "Its runs, timed or not, include those on the perfect crystal, and the semilocal search for the defect's structures."]}}